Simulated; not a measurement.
{"property": "adsorption energy", "adsorbate": "AlHMe2", "adsorbate_name": "hydridodimethylaluminium", "adsorbate_formula": "C2H7Al", "surface": "Ir(111), with a quarter layer of O in fcc hollows (2×2)", "series": ["Adsorption of compounds of Al on Ir(111), with a quarter layer of O in fcc hollows (2×2), changing the ligands"], "definition": "The energy of the slab with one adsorbate, less those of the relaxed clean slab and the free adsorbate, so that a negative one means binding. It has no zero-point, thermal or spin–orbit term.", "method": "Plane-wave PAW DFT, with a dipole correction and Gaussian smearing of 0.2 eV, extrapolated to none. r²SCAN+rVV10 relaxed the slabs at a cutoff of 570 eV with a shifted 2×2 mesh, and their energies are single points with a shifted 3×3 mesh. rev-vdW-DF2 and vdW-DF2 each relaxed the lowest structure and its references again, with no search of its own (so a looser form may be lower in it) and with the slab scaled to its own lattice, at 510 eV (570 for vdW-DF2). The free adsorbate is in a box, at Γ with 0.01 eV of smearing, relaxed from a conformer that the learned potential OrbMol chose. The DFT code's cutoffs are the middle of a smooth edge, and its single points have its search for lower electronic states. The slab's runs have no spin.", "slab": "The slab was cut from the bulk crystal, with 4 atomic layers. The lowest 2 are held at the bulk's places. Its cell has 64 Ir and 4 O, and one adsorbate on one side, which is 0.98 per nm².", "search": "The learned potential PET-MAD with D3 and another learned potential proposed poses from 240 starts and 48 further moves. DFT took a few steps in 19 trials, and went on to relax 7. The search was for the whole molecule, and didn't look for its reactions, whose products may lie much lower. Starts were put in contact, so a barrier may lie between the gas and a structure here.", "known_errors": "This sort of face wasn't checked against measurements. On others r²SCAN+rVV10 mostly bound small adsorbates too strongly, with mean errors of 23% for atoms, radicals and CO on bare metals, 31% for other molecules there and 41% on bare conducting compounds. Against the RPA on its own structures, on Cu, Ru, Mo and TiN, r²SCAN+rVV10 bound molecules more strongly by 0.42 eV on average (44%, in 38 cases), and atoms and radicals by 0.45 eV (12%, in 17). rev-vdW-DF2 did so by 21% and 13%. In 70 random cases, two searches that were at least as thorough as this one differed by over 0.05 eV in five (by up to 1.2 eV, or about 50%), and in a sixth only one of them found a minimum with the molecule whole. So a lower structure is missed in a few per cent or more. In 25 cases, 1.3 to 2 times the area moved the energy by 0.02 eV on average (1%), and 0.19 at most. On ten metallic faces two more held layers moved CO's and O's energies by 0.06 eV on average (2%), and by 0.13 at most. ", "notes": ["The energies count from a single molecule, but its vapour can be largely dimers or larger clusters, from which it would bind less strongly."], "outcome": "No start stayed whole when DFT relaxed it, even one that began with no bond to the surface, so there is no value for the whole adsorbate. The rest is for the lowest product of those starts or of the same at other sites, which needn't be the lowest that there is.", "energy_of_that_product_eV": {"r²SCAN+rVV10": -4.54, "rev-vdW-DF2": -4.12, "vdW-DF2": -3.11}, "agreement": "The 3 functionals agree on the sign. They span 1.43 eV, or 31% of r²SCAN+rVV10's value.", "in_r²SCAN+rVV10": {"geometry": {"about": "A bond here is a distance within 0.4 Å of the sum of two covalent radii, or 0.3 Å with H.", "binding": "It is split into CH3Al (bonded to the surface's Ir and O), H (bonded to the surface's Ir) and CH3 (bonded to the surface's O). Within the adsorbate 1 Al–H and 1 Al–C bonds opened. Within the slab 2 Ir–O bonds opened.", "bonds_to_the_surface": {"adsorbate Al (which had bonds to 2 C and 1 H) to surface Ir (which had 1 O among its neighbours)": {"ang": [2.5], "bond_index_ICOBI": [0.48]}, "adsorbate H (which had bonds to 1 Al) to surface Ir": {"ang": [1.62], "bond_index_ICOBI": [0.46]}, "adsorbate Al (which had bonds to 2 C and 1 H) to surface O (which had bonds to 3 Ir)": {"ang": [1.8], "bond_index_ICOBI": [0.52]}, "adsorbate Al (which had bonds to 2 C and 1 H) to surface Ir": {"ang": [2.55], "bond_index_ICOBI": [0.32]}, "adsorbate C (which had bonds to 1 Al and 3 H) to surface O (which had bonds to 3 Ir)": {"ang": [1.42], "bond_index_ICOBI": [0.94]}}, "height_of_its_lowest_Al_over_the_outermost_O_ang": 0.6, "largest_move_in_the_slab_but_for_H_ang": {"O": 1.79}, "shortest_distance_to_its_periodic_images_ang": 6.18}, "rVV10's_term_within_the_whole_eV": -0.45, "bader_charges_e": {"net_on_the_adsorbate's_atoms": 1.99, "at_its_closest_bonds_before_and_after": {"surface Ir (which had 1 O among its neighbours)": [0.23, -0.54], "adsorbate H (which had bonds to 1 Al)": [-0.77, -0.25], "adsorbate Al (which had bonds to 2 C and 1 H)": [2.32, 2.36], "surface Ir": [-0.06, -0.25]}}, "dipole_of_the_free_adsorbate_debye": 0.69, "work_function_clean_and_covered_eV": [5.76, 5.03], "d_band_centre_of_the_clean_site_from_the_fermi_level_eV": {"Ir": -2.52}, "other_relaxed_structures": [{"binding": "It is split into C2H6Al (bonded to the surface's Ir and O) and H (bonded to the surface's Ir). Within the adsorbate 1 Al–H bond opened.", "energy_from_the_same_zero_eV": -3.3}], "structure": {"about": "In Å, from the slab's nearest atom, with z along the outward normal.", "cell_ang": [[10.844, 0.0, 0.0], [-5.422, 9.391, 0.0], [0.0, 0.0, 29.0]], "adsorbate": ["Al 1.64 0.74 -0.06", "H 1.10 2.57 -0.49", "C 2.51 0.96 1.66", "H 3.39 1.61 1.55", "H 2.86 0.00 2.06", "H 1.84 1.41 2.40", "C -0.55 -1.00 0.86", "H -0.31 -0.73 1.89", "H -1.63 -1.03 0.72", "H -0.13 -1.98 0.62"], "nearest_atoms_of_the_slab": ["O 0.00 0.00 0.00", "Ir 1.23 2.24 -2.08", "Ir 2.63 -0.15 -2.17", "Ir -0.08 4.62 -2.13", "Ir -0.15 -0.14 -2.14", "O -1.48 3.82 -0.88", "Ir 2.54 4.62 -2.12", "O -4.19 -0.92 -0.87", "Ir -1.51 2.20 -2.14", "O 3.94 3.82 -0.88", "Ir -1.45 -2.46 -2.20", "Ir 1.24 -2.49 -2.21", "Ir -2.82 -0.10 -2.14", "Ir 3.97 2.19 -2.12"]}}, "as_the_other_functionals_relaxed_it": {"rev-vdW-DF2": {"lattice_longer_by_percent": 0.6, "bond_from_its_Al_to_Ir_ang": 2.51}, "vdW-DF2": {"lattice_longer_by_percent": 4.0, "bond_from_its_H_to_Ir_ang": 1.65}}, "orbital_levels_from_the_vacuum_eV": {"about": "An empty level within 1.2 eV of the vacuum is left out.", "r²SCAN+rVV10": {"free_adsorbate": {"highest_filled": -6.74, "lowest_empty": -1.21}}}, "runs_below": "They are those on the slab with its adsorbate, and any that ran out of memory. The references' had like inputs, and are left out with their warnings. The first steps were stopped after six on purpose, which the DFT code can call a failure.", "run_times": ["relaxations with a learned potential, and not DFT (78 atoms): 33 s on one shared H100.", "search for poses with the learned potential PET-MAD-S 1.6.0 and D3 (78 atoms): 1,338 s on 16 vCPUs (AMD EPYC).", "r²SCAN+rVV10 first steps from several poses in the DFT code, 6 runs (78 atoms): 546 to 1,357 s each on 8 vCPUs (AMD EPYC).", "r²SCAN+rVV10 relaxation, 7 runs (78 atoms): 770 to 1,675 s each on 8 vCPUs (AMD EPYC).", "r²SCAN+rVV10 single point, 2 runs (78 atoms): 352 to 1,048 s each on 8 vCPUs (AMD EPYC).", "rev-vdW-DF2 relaxation (78 atoms): 265 s on 8 vCPUs (AMD EPYC).", "rev-vdW-DF2 single point (78 atoms): 153 s on 8 vCPUs (AMD EPYC).", "vdW-DF2 relaxation (78 atoms): 414 s on 8 vCPUs (AMD EPYC).", "vdW-DF2 single point (78 atoms): 80 s on 16 vCPUs (AMD EPYC)."]}